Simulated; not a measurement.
{"formula": "K2Li(NH2)3", "space_group": "P4_2/m", "property": "orbital make-up of the electronic states", "method": {"name": "r²SCAN, with Löwdin's projections of the states", "program": "our DFT code", "known_error": "In our tests on 61 crystals, our DFT code and VASP agreed within 0.05 eV on a centre and 1 point on a share nine times in ten, but another choice of orbitals often changes a share by 10 to 60% of itself, and typically moves a centre by 0.1 eV, or by 0.3 for an early metal's d and 0.7 for a metal's p."}, "notes": ["Our DFT code projects the states on free atoms' orbitals, made orthogonal by Löwdin's method, and our own script averages over energy, so counts and shares are approximate.", "A shell's centre is the mean energy of the middle 80% of its filled states, over all its element's atoms, and its marks are the means around their 10% and 90% points. Its count includes its share of the bonds, so a formally empty shell has one too.", "What a shell has below the lowest energy that is counted, as in the 2s bands of N, O and F, is left out, so its count can be short.", "Energies are from the valence-band top, and states are counted down to −12 eV, or −17 for K 3p. A shell may have gaps between its marks, so its centre is a mean and needn't be a level. Weight in a distant band can pull a mark far out, and the centre too.", "The shares of the highest filled and the lowest empty state are means over any states that are degenerate with them. Those within 0.3 eV can differ, since a flatter band nearby can outweigh that state.", "The remaining notes are on the crystal's structure and ground state.", "The gap in r²SCAN is typically 20 to 30% too narrow, by our tests."], "caution": "Some of these results are doubtful; see the notes after them.", "structure": {"cell": {"a": 6.843, "c": 11.667}, "sites": [["K", "2a", 0, 0, 0], ["K", "2f", 0.5, 0.5, 0.25], ["K", "4i", 0, 0.5, 0.1531], ["Li", "4j", 0.3613, 0.3503, 0], ["N", "4j", 0.2979, 0.6457, 0], ["N", "8k", 0.1968, 0.7157, 0.3511], ["H", "8k", 0.0648, 0.6563, 0.3731], ["H", "8k", 0.1585, 0.8181, 0.2913], ["H", "8k", 0.2635, 0.3231, 0.4319]], "relaxed_in": "r²SCAN", "starting_structure": "a measured one from the Crystallography Open Database"}, "values": {"filled_shells": {"K 3p": {"electrons_per_atom": 6.0, "centre_eV": -12.86, "lower_mark_eV": -13.1, "upper_mark_eV": -12.5}, "N 2p": {"electrons_per_atom": 4.5, "centre_eV": -2.5, "lower_mark_eV": -6.1, "upper_mark_eV": -0.2}, "H 1s": {"electrons_per_atom": 0.4, "centre_eV": -5.73, "lower_mark_eV": -6.3, "upper_mark_eV": -3.0}}, "shares_within_0.3_eV_of_the_valence_band_top_percent": {"N 2p": 94, "the rest": 5}, "shares_within_0.3_eV_of_the_conduction_band_bottom_percent": {"H 1s": 12, "N 2p": 10, "the rest": 78}, "shares_of_the_highest_filled_state_percent": {"N 2p": 96, "the rest": 4}, "shares_of_the_lowest_empty_state_percent": {"H 1s": 11, "N 2p": 7, "the rest": 82}}, "ground_state": {"method": "r²SCAN", "program": "our DFT code", "energy_above_hull_meV_per_atom": 2, "magnetic_order": "none"}, "notes_on_the_results": {"notes": ["The highest energy at which K 3p holds most of the states is −12.42 eV, and the next band begins 5.95 eV above that.", "The rest of the states lies in shells that aren't named, such as most elements' outer s, or in no orbital, as between the atoms. At the conduction-band bottom it is so large that the named shells are a poor description. Most metals' empty p shells aren't projected on, so their neighbours' counts and shares take in part of that weight."]}, "run_times": {"this_property": ["Our DFT code, r²SCAN single point with density of states (48 atoms, 48 k-points, 320-point k-mesh for the density of states): 34 s on 16 vCPUs (AMD EPYC)."]}}